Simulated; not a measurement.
{"formula": "Y2Sc3In4", "space_group": "Pnma", "property": "relaxed structure and formation energy", "method": {"name": "r²SCAN", "program": "dft", "known_error": "On alloys and other crystals with few anions or none in our tests, it missed measured formation enthalpies by 0.05 eV per atom and volumes by 1.5% on average. Its competing phases and elements may have used any of our builds. Put on one zero, their energies agreed within 0.13 meV per atom in nine of ten, but about one magnetic run in fifty ended in another state."}, "notes": ["A learned potential took the relaxation's first steps, and DFT finished it. No distortion of lower symmetry was looked for, except any that an order of spins or orbitals brings, so the crystal may be unstable against one.", "The hull is built from a list of measured and predicted phases of these elements, in the same method. Most of those were relaxed by a learned potential and then loosely by DFT, which in a few left the potential's cell as it was.", "In our tests the cohesive energies of 22 transition metals missed by 0.4 eV per atom on average, and a compound carries its elements' errors in proportion.", "The states at the Fermi level are averaged over about 0.1 eV.", "A label such as Sc1 counts that element's sites, in the structure's order.", "The formation energy is relative to hcp Y (ferromagnetic in r²SCAN, unlike the real metal; the moments lower that metal by about 40 meV per Y atom), hcp Sc (ferromagnetic in r²SCAN, unlike the real metal; the moments lower that metal by about 40 meV per Sc atom) and tetragonal In.", "Our list of phases has no other structure of this formula, so none was compared."], "structure": {"cell": {"a": 7.663, "b": 15.09, "c": 7.957}, "sites": [["Y", "8d", 0.0019, 0.0938, 0.1798], ["Sc", "4c", 0.3353, 0.25, 0.9959], ["Sc", "8d", 0.1653, 0.1263, 0.6654], ["In", "4c", 0.2061, 0.25, 0.3603], ["In", "4c", 0.4693, 0.25, 0.6193], ["In", "8d", 0.1732, 0.5409, 0.4607]], "relaxed_in": "r²SCAN", "before_relaxation": {"source": "a guess, made by putting other elements into another crystal's structure, and relaxing or resizing it with learned potentials", "space_group": "Pnma", "cell": {"a": 7.663, "b": 15.003, "c": 7.974}, "sites": [["Y", "8d", 0.0011, 0.0944, 0.1774], ["Sc", "4c", 0.334, 0.25, 0.9976], ["Sc", "8d", 0.1646, 0.1261, 0.6672], ["In", "4c", 0.204, 0.25, 0.3615], ["In", "4c", 0.467, 0.25, 0.6185], ["In", "8d", 0.1713, 0.5408, 0.4605]]}}, "values": {"formation_energy_eV_per_atom": -0.575, "energy_above_hull_meV_per_atom": 0, "cohesive_energy_eV_per_atom": 3.9, "band_gap_eV": 0.0, "states_at_fermi_level_per_eV_per_atom": 0.7, "unenhanced_sommerfeld_coefficient_mJ_per_K2_per_mol_of_atoms": 1.66, "density_g_per_cm3": 5.57, "volume_Å3_per_atom": 25.56, "magnetic_order": "none", "dimensions_of_bonding": 3, "is_polar": false, "nearest_neighbours_Å": {"In–In": 2.88, "Sc–In": 2.95, "Y–In": 3.14}, "neighbours": {"Y": "7 In at 3.14 to 3.42 Å, 4 Sc (1 at 3.72, 2 at 3.77 and 1 at 3.80 Å) and 3 Y (2 at 3.99 and 1 at 4.02 Å)", "Sc1": "6 In (1 at 2.95, 2 at 3.06 and 3 at 3.17 Å), 4 Sc (2 at 3.40 and 2 at 3.48 Å) and 4 Y (2 at 3.72 and 2 at 3.77 Å)", "Sc2": "6 In at 2.95 to 3.08 Å, 3 Sc (1 at 3.40, 1 at 3.48 and 1 at 3.73 Å) and 2 Y at 3.77 and 3.80 Å", "In1": "1 In at 2.88 Å, 4 Sc (2 at 3.06 and 2 at 3.08 Å) and 4 Y (2 at 3.17 and 2 at 3.29 Å)", "In2": "1 In at 2.88 Å, 6 Sc (3 at 2.95, 2 at 3.01 and 1 at 3.17 Å) and 2 Y at 3.36 Å", "In3": "4 Sc at 2.95 to 3.17 Å, 1 In at 2.99 Å and 4 Y at 3.14 to 3.42 Å"}, "lowest_mixture_of_other_formulas": [{"formula": "ScIn", "space_group": "P4/mmm", "share_of_atoms": 0.518, "formation_energy_eV_per_atom": -0.556, "structure_is_from": "the Materials Project"}, {"formula": "Y3In2", "space_group": "I4/mcm", "share_of_atoms": 0.37, "formation_energy_eV_per_atom": -0.592, "structure_is_by_analogy": true}, {"formula": "Sc2In", "space_group": "P6_3/mmc", "share_of_atoms": 0.111, "formation_energy_eV_per_atom": -0.477, "structure_is_from": "the Materials Project"}], "energy_above_that_mixture_meV_per_atom": -14}, "notes_on_the_results": {"notes": ["The relaxed crystal is itself among the listed phases, one built by analogy with a form of Tb₂Sc₃Si₄.", "No lower state came from starting with parallel or opposed spins."]}, "run_times": {"relaxation_and_ground_state": ["The learned potential PET-MAD, first guess at the structure, which DFT may not use (36 atoms): 15 s on 4 vCPUs (AMD EPYC).", "r²SCAN single point, 14 runs: from 24 s (36 atoms, 48 k-points, light settings) to 2.7 min (72 atoms, 32 k-points, spin-polarised, light settings) on 16 vCPUs, summing to 15 min.", "r²SCAN relaxation (36 atoms, 48 k-points, 4 steps): 45 s on 16 vCPUs (Intel Xeon).", "r²SCAN single point with band energies (36 atoms, 48 k-points, bands at 70 k-points): 77 s on 16 vCPUs (Intel Xeon).", "Together these used 4.6 vCPU-hours."]}}